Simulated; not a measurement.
{"formula": "LaN", "space_group": "Fm-3m", "property": "the elastic constants, and the bulk, shear and Young's moduli, in a hybrid", "method": {"name": "small strains in a hybrid, starting from the crystal as relaxed in PBE0", "program": "dft", "run_in": "PBE0", "as_run": ["The DFT code strained the relaxed crystal in PBE0. Its stresses aren't corrected for its coarse k-mesh, since r²SCAN's gap is so narrow that a strain may close it."], "in_general": "The crystal is strained slightly along each independent direction, in the hybrid that relaxed it and its own magnetic order. Each cell's atoms are relaxed on a coarse k-mesh, and r²SCAN's change of stress on a fine one corrects for that, except in a magnetic or correlated insulator, or where a strain nearly closes r²SCAN's gap. The moduli are Hill's means at 0 K. The DFT code relaxes the crystal and each strained cell's atoms, and gives the stresses. Our own scripts combine them and fit the constants."}, "caution": "Some of these results are doubtful; see the notes after them.", "values": {"bulk_modulus_in_GPa": 136, "shear_modulus_in_GPa": 77, "Young's_modulus_in_GPa": 195}, "structure": {"cell": {"a": 5.29}, "sites": [["La", "4a", 0, 0, 0], ["N", "4b", 0.5, 0.5, 0.5]], "relaxed_in": "PBE0", "starting_structure": "a measured one from the Crystallography Open Database"}, "notes_on_the_results": {"notes": ["The DFT code strained the relaxed crystal in PBE0. Its stresses aren't corrected for its coarse k-mesh, since r²SCAN's gap is so narrow that a strain may close it.", "Elastic constants in GPa (atoms relaxed under strains of about 1%): C₁₁ = 230, C₁₂ = 88.5, C₄₄ = 81.6.", "A polycrystal, by Hill's mean: bulk modulus 136 GPa, shear modulus 77.1 GPa, Young's modulus 195 GPa, Poisson's ratio 0.26."]}, "run_times": {"this_calculation": ["PBE0 relaxation in a fixed cell for the elastic constants, 3 runs (2 atoms, 6×6×6 k-mesh, 1 step): 9 to 31 s each on 16 vCPUs, summing to 50 s."]}}